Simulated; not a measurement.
{"formula": "La5Ir2O12", "space_group": "C2/m", "property": "magnetic ordering temperature, exchange couplings and magnons", "method": {"name": "r²SCAN linear response, with a classical Monte Carlo", "program": "The DFT code and UppASD 6.0.2"}, "notes": ["The spins are turned slightly, with all the electrons free to relax, and the energy is mapped on E = −Σ J e·e over pairs of unit vectors, so a positive J favours parallel spins.", "The Curie–Weiss temperature is much rougher than an ordering temperature, and can have the wrong sign where couplings compete.", "A coupling's neighbours are the number of such pairs that an atom of its first site has, on average.", "With the same couplings, quantum spins S would have mean-field and Curie–Weiss temperatures (S + 1)/S times as large as these classical ones.", "An element's sites are numbered as they come in the structure.", "The values leave out spin–orbit coupling.", "The remaining notes are on the crystal's structure and ground state.", "The magnetic orders were compared without spin–orbit coupling, which is strong on Ir, and can change which is lowest.", "r²SCAN can choose the wrong magnetic order, or give one to a crystal that really has none."], "caution": "Some of these results are doubtful; see the notes after them.", "values": {"neel_temperature_K": null, "mean_field_temperature_K": 252, "curie_weiss_temperature_K": 19, "model_keeps_the_order": true, "magnon_bandwidth_meV": 143, "fastest_magnon_speed_km_per_s": 32, "mean_spins_with_what_they_induce_μB": {"Ir": 1.31}, "chief_couplings": [{"pair": "Ir–Ir", "distance_Å": 3.05, "neighbours": 1, "spins": "opposed", "J_meV": -31.4}, {"pair": "Ir–Ir", "distance_Å": 3.15, "neighbours": 1, "spins": "parallel", "J_meV": 35.4}, {"pair": "Ir–Ir", "distance_Å": 6.2, "neighbours": 2, "spins": "opposed", "J_meV": 1.7}, {"pair": "Ir–Ir", "distance_Å": 6.44, "neighbours": 1, "spins": "opposed", "J_meV": -0.5}, {"pair": "Ir–Ir", "distance_Å": 6.44, "neighbours": 1, "spins": "parallel", "J_meV": 0.0}, {"pair": "Ir–Ir", "distance_Å": 8.26, "neighbours": 2, "spins": "parallel", "J_meV": -0.03}, {"pair": "Ir–Ir", "distance_Å": 9.34, "neighbours": 1, "spins": "opposed", "J_meV": -2.4}]}, "structure": {"cell": {"a": 12.89, "b": 6.2, "c": 7.67, "beta": 107.08}, "sites": [["La", "2a", 0, 0, 0], ["La", "4i", 0.3055, 0, 0.6646], ["La", "4i", 0.3069, 0, 0.1424], ["Ir", "4h", 0, 0.2464, 0.5], ["O", "4i", -0.0002, 0, 0.3353], ["O", "4i", 0.4989, 0, 0.6676], ["O", "8j", 0.1537, 0.2476, 0.0776], ["O", "8j", 0.159, 0.2627, 0.5792]], "relaxed_in": "r²SCAN", "starting_structure": "a calculated one from the Alexandria database"}, "ground_state": {"method": "r²SCAN", "program": "dft", "energy_above_hull_meV_per_atom": 0, "magnetic_order": "antiferromagnetic"}, "notes_on_the_results": {"notes": ["In this calculation it is an insulator, with a gap of 0.33 eV. That is judged on a k-mesh, between whose points so narrow a gap may close. The moment on O4 (0.14 μB) counts as induced, and not as a spin. Induced moments are by Hirshfeld's partitioning.", "All of one atom's couplings add up to: Ir +65.2 meV. In such a sum each counts as positive where it favours this order. The model fades them out between 7 and 14 Å, and each sum is of the faded ones, though the chief couplings are given whole. In the model, parallel spins lie 30 meV per spin above this order, with the structure held.", "This order isn't quite stable in the model, but cooling it in UppASD finds nothing that is lower by a thousandth of its energy.", "In a classical Monte Carlo (UppASD) it orders at 6.0 K, against 252 K in mean field. Its couplings of over a twentieth of the strongest join the spins only into chains. The Monte Carlo's figure then rests on what little holds the order together, and on the shape of the sample that was simulated, so it isn't given as a value. Whether and where the real crystal orders would also depend on quantum fluctuations and on the anisotropy, which is left out.", "The magnons are from linear spin-wave theory without anisotropy. The long waves' speed in the slowest direction couldn't be settled.", "The response is on a k-mesh of 60 points, with a smearing of 0.05 eV.", "The remaining notes are on the crystal's structure and ground state.", "The gap with spin–orbit coupling isn't given, since it didn't pass our checks.", "Without a U, the gap in r²SCAN of a compound with moments on an open d shell can be several times too narrow."]}, "run_times": {"this_property": ["r²SCAN single point (38 atoms, 36 k-points, spin-polarised, light settings): 20 s on 16 vCPUs (AMD EPYC).", "r²SCAN single point with exchange couplings (38 atoms, 60 k-points, spin-polarised): 8.7 min on 16 vCPUs (Intel Xeon).", "UppASD, classical Heisenberg Monte Carlo temperature scan with the model's ground state and spin waves (4 spins and 148 couplings per cell, supercells of some thousands of spins): 3.2 min on 2 vCPUs (AMD EPYC).", "Together these used 2.5 vCPU-hours."]}}